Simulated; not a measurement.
{"formula": "Na2SrCl4", "space_group": "Cmcm", "property": "orbital make-up of the electronic states", "method": {"name": "r²SCAN+rVV10, with Löwdin's projections of the states", "program": "our DFT code", "known_error": "In our tests on 61 crystals, our DFT code and VASP agreed within 0.05 eV on a centre and 1 point on a share nine times in ten, but another choice of orbitals often changes a share by 10 to 60% of itself, and typically moves a centre by 0.1 eV, or by 0.3 for an early metal's d and 0.7 for a metal's p."}, "notes": ["Our DFT code projects the states on free atoms' orbitals, made orthogonal by Löwdin's method, and our own script averages over energy, so counts and shares are approximate.", "A shell's centre is the mean energy of the middle 80% of its filled states, over all its element's atoms, and its marks are the means around their 10% and 90% points. Its count includes its share of the bonds, so a formally empty shell has one too.", "Energies are from the valence-band top, and states are counted down to −17 eV. A shell may have gaps between its marks, so its centre is a mean and needn't be a level. Weight in a distant band can pull a mark far out, and the centre too.", "The shares of the highest filled and the lowest empty state are means over any states that are degenerate with them. Those within 0.3 eV can differ, since a flatter band nearby can outweigh that state.", "The rest of the states lies in shells that aren't named, such as most elements' outer s, or in no orbital, as between the atoms. Most metals' empty p shells aren't projected on, so their neighbours' counts and shares take in part of that weight.", "The empty d shell of Sr is projected on for the shares, and not for the counts.", "The d shell of Sr is wide enough to take in part of the neighbours' states, so its weight in the filled states can be too high.", "The remaining notes are on the crystal's structure and ground state.", "The gap of a halide in r²SCAN+rVV10 is typically 25 to 35% too narrow, by our tests."], "caution": "The crystal's structure or ground state is in some doubt; see the notes after the results.", "structure": {"cell": {"a": 3.988, "b": 12.873, "c": 13.218}, "sites": [["Na", "8f", 0, 0.3701, 0.0631], ["Sr", "4c", 0, 0.1159, 0.25], ["Cl", "4a", 0, 0, 0], ["Cl", "4c", 0, 0.4551, 0.25], ["Cl", "8f", 0, 0.2771, 0.6207]], "relaxed_in": "r²SCAN+rVV10", "starting_structure": "a calculated one from the Alexandria database"}, "values": {"filled_shells": {"Cl 3p": {"electrons_per_atom": 5.8, "centre_eV": -1.14, "lower_mark_eV": -2.1, "upper_mark_eV": -0.4}}, "shares_within_0.3_eV_of_the_valence_band_top_percent": {"Cl 3p": 99, "the rest": 1}, "shares_within_0.3_eV_of_the_conduction_band_bottom_percent": {"Sr 4d": 62, "Cl 3p": 3, "the rest": 35}, "shares_of_the_highest_filled_state_percent": {"Cl 3p": 99}, "shares_of_the_lowest_empty_state_percent": {"Sr 4d": 69, "Cl 3p": 2, "the rest": 29}}, "ground_state": {"method": "r²SCAN+rVV10", "program": "our DFT code", "energy_above_hull_meV_per_atom": 29, "magnetic_order": "none"}, "notes_on_the_results": {"notes": ["The remaining notes are on the crystal's structure and ground state.", "Learned potentials relaxed some other structures of this formula and put them higher, and DFT didn't calculate them, so one may still be lower."]}, "run_times": {"this_property": ["Our DFT code, r²SCAN+rVV10 single point with density of states, 2 runs (14 atoms, 147 k-points, 1,125-point k-mesh for the density of states): 40 s each on 16 vCPUs (Intel Xeon).", "Of these, the runs added for the analysis of the shells (methods run: r²SCAN+rVV10) used 11 vCPU-minutes.", "Of these, the runs added for the analysis of the band edges (methods run: r²SCAN+rVV10) used 11 vCPU-minutes.", "A calculation may also rest on runs that weren't added for it."]}}